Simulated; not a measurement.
{"formula": "CuFeBr3Cl", "space_group": "P1", "property": "magnetic ground state among collinear orders", "method": {"name": "r²SCAN+U+rVV10 (U = 2.5 eV on Fe)", "program": "dft", "known_error": "On oxides and halides with a U in our tests, it told rightly whether a magnet has a net moment or is an antiferromagnet in 158 of 184, missed measured ordered moments by 0.3 μB on average, and gave an order to 10 of 11 that really have none. Its competing phases and elements may have used any of our builds. Put on one zero, their energies agreed within 0.13 meV per atom in nine of ten, but about one magnetic run in fifty ended in another state."}, "notes": ["The moments are spins alone, and a site's is that within a sphere whose radius is about 0.4 of its atom's shortest bond.", "A label such as Br1 counts that element's sites, in the structure's order.", "r²SCAN binds monovalent Cu in halides too weakly against divalent Cu and the metal, by 0.3 to 0.5 eV for each Cu atom in our tests against measurement. So it makes the real CuCl, CuBr and CuI unstable, and halides with less Cu too stable.", "In our tests on five chlorides and bromides, the gap in r²SCAN with a U was up to 1.5 eV too narrow."], "caution": "Some of these results are doubtful; see the notes after them.", "values": {"magnetic_order": "antiferromagnetic", "kind_of_order_is_decided_in_this_method": true, "net_moment_μB_per_formula_unit": 0.0, "site_moments_μB": {"Fe": [3.78, -3.78], "Br1": [0.11, -0.11], "Br2": [0.11, -0.11], "Br3": [0.11, -0.11], "Cl": [0.11, -0.11]}, "list_of_orders": [{"order": "the ground state's order (spins opposed in none of the Fe–Fe pairs at 5.51 Å and all at 6.55 Å)", "energy_meV_per_magnetic_atom": -5.9}, {"order": "spins opposed in half of the Fe–Fe pairs at 5.51 Å and half at 6.55 Å", "energy_meV_per_magnetic_atom": -5.9}, {"order": "spins opposed in half of the Fe–Fe pairs at 5.51 Å and none at 6.55 Å", "energy_meV_per_magnetic_atom": -5.6}, {"order": "spins opposed in half of the Fe–Fe pairs at 5.51 Å and all at 6.55 Å", "energy_meV_per_magnetic_atom": -5.6}, {"order": "spins opposed in all of the Fe–Fe pairs at 5.51 Å and half at 6.55 Å", "energy_meV_per_magnetic_atom": -2.1}, {"order": "parallel spins", "energy_meV_per_magnetic_atom": 0}]}, "structure": {"cell": {"a": 5.509, "b": 5.518, "c": 6.547, "alpha": 114.95, "beta": 114.5, "gamma": 89.82}, "sites": [["Cu", "1a", 0, 0, 0], ["Fe", "1a", 0.7568, 0.242, 0.4866], ["Br", "1a", 0.1343, 0.121, 0.7422], ["Br", "1a", 0.3862, 0.8614, 0.2419], ["Br", "1a", 0.6228, 0.6105, 0.7414], ["Cl", "1a", 0.8712, 0.3559, 0.2438]], "relaxed_in": "r²SCAN+U+rVV10 (U = 2.5 eV on Fe)", "starting_structure": "a calculated one from the Open Quantum Materials Database"}, "ground_state": {"method": "r²SCAN+U+rVV10", "program": "dft", "energy_above_hull_meV_per_atom": 82}, "notes_on_the_results": {"notes": ["By their coarse meshes of k-points, the list's energies can be several meV off.", "Spins are parallel out to 5.51 Å, and opposed in all of the Fe–Fe pairs at 6.55 Å and in all at 6.59 Å. The spins form alternating (001) layers, 5.3 Å apart.", "This is the lowest state found from 13 collinear starts. The list's distances and energies, per Fe, are from rougher runs with fewer k-points, on the structure relaxed from parallel spins. With the full k-points, and relaxed only where that promised a gain, this state lies 5.9 meV per Fe below parallel spins. Relaxing this order promised next to no gain, so its structure is the one to which the parallel start relaxed. The list leaves out the state without moments, which lies at +3194."]}}